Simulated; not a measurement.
{"formula": "Li2LaAtO6", "space_group": "R-3", "property": "relaxed structure and formation energy", "method": {"name": "r²SCAN", "program": "our DFT code", "known_error": "On oxides and halides in our tests, it missed measured formation enthalpies by 0.07 eV per atom and volumes by 1% on average."}, "notes": ["A learned potential took the relaxation's first steps, and DFT finished it. No distortion of lower symmetry was looked for, except any that an order of spins or orbitals brings, so the crystal may be unstable against one.", "The values with spin–orbit coupling rest on a further run, with no atom moved. All the others leave it out. In our tests on six compounds, our DFT code and VASP differed by 0.01 eV per atom on average in the coupling's effect on the formation energy.", "The hull is built from a list of measured and predicted phases of these elements, in the same method. Most of those were relaxed by a learned potential and then loosely by DFT, which in a few left the potential's cell as it was.", "Our list of phases has no other structure of this formula, so none was compared.", "Nearly all the compounds of At from which the hull is built are copies of like elements' compounds, so a missing competing phase is likelier than usual.", "Spin–orbit coupling, left out unless a result names it, is strong in At. In our r²SCAN tests it raised four astatides' formation energies by 0.2 eV per At atom, lowered KAtF₄'s by as much, and narrowed the astatides' gaps by up to 0.9 eV.", "Astatine has no stable isotope, so this crystal is radioactive.", "The gap in r²SCAN is typically 20 to 30% too narrow, by our tests."], "values": {"formation_energy_eV_per_atom": -1.749, "energy_above_hull_meV_per_atom": 41, "band_gap_eV": 1.96, "gap_is_direct": false, "least_direct_gap_eV": 2.12, "density_g_per_cm3": 5.71, "volume_Å3_per_atom": 13.34, "magnetic_order": "none", "formation_energy_with_spin_orbit_eV_per_atom": -1.672, "band_gap_with_spin_orbit_eV": 2.0, "least_direct_gap_with_spin_orbit_eV": 2.17, "dimensions_of_bonding": 3, "is_polar": false, "nearest_neighbours_Å": {"Li–O": 1.97, "At–O": 1.99, "La–O": 2.43}, "neighbours": {"Li": "6 O (3 at 1.97 and 3 at 2.41 Å) [LiO₆ octahedron, uneven bonds, angles 78 to 110°]", "La": "6 O at 2.43 Å [LaO₆ octahedron, angles 80 to 100°]", "At": "6 O at 1.99 Å", "O": "2 Li at 1.97 and 2.41 Å, 1 At at 1.99 Å and 1 La at 2.43 Å"}, "shortest_distances_of_other_pairs_Å": {"Li–Li": 3.21, "Li–La": 3.23}, "lowest_mixture_of_other_formulas": [{"formula": "Li5AtO6", "space_group": "C2/m", "share_of_atoms": 0.4, "formation_energy_eV_per_atom": -1.545, "structure_is_by_analogy": true}, {"formula": "La3AtO7", "space_group": "Cmcm", "share_of_atoms": 0.367, "formation_energy_eV_per_atom": -2.739, "structure_is_by_analogy": true}, {"formula": "LiAtO3", "space_group": "P6_3", "share_of_atoms": 0.167, "formation_energy_eV_per_atom": -0.992, "structure_is_by_analogy": true}, {"formula": "O2", "space_group": "C2/m", "share_of_atoms": 0.067, "formation_energy_eV_per_atom": -0.028, "structure_is_from": "the Materials Project"}], "energy_above_that_mixture_meV_per_atom": 41}, "structure": {"cell": {"a": 5.296, "c": 16.483}, "sites": [["Li", "6c", 0, 0, 0.1959], ["La", "3a", 0, 0, 0], ["At", "3b", 0, 0, 0.5], ["O", "18f", 0.0072, 0.3137, 0.5682]], "relaxed_in": "r²SCAN", "before_relaxation": {"source": "a guess, made by putting other elements into another crystal's structure, with its cell estimated from like compounds, by learned potentials and a fit to DFT's volumes", "space_group": "R-3", "cell": {"a": 5.3, "c": 16.695}, "sites": [["Li", "6c", 0, 0, 0.1946], ["La", "3a", 0, 0, 0], ["At", "3b", 0, 0, 0.5], ["O", "18f", 0.0084, 0.32, 0.5679]]}}, "notes_on_the_results": {"notes": ["Through its 6 O, Li shares a face with 1 La, edges with 3 Li and 3 At, and corners with 3 La. Through its 6 O, La shares faces with 2 Li, and corners with 6 Li and 6 At. Through its 6 O, At shares edges with 6 Li, and corners with 6 La.", "The formation energy is relative to bcc Li, double hcp La, solid At₂ (a calculated form, as the solid has never been made) and O₂ molecules.", "The relaxed crystal is itself among the listed phases, one built by analogy with a form of Li₂LaIO₆.", "No moments survive from a start with parallel spins.", "The band gap is indirect, from the zone-boundary point k = (0.5, 0, 0.5) to the zone-boundary point k = (0, 0.5, 1). The least direct gap lies at a point near k = (0.13, 0.44, 0.94). Here k is in the reciprocal axes of the conventional cell."]}, "run_times": {"relaxation_and_ground_state": ["The learned potential PET-MAD, first guess at the structure, which DFT may not use (10 atoms): 16 s on 4 vCPUs (AMD EPYC).", "Our DFT code, r²SCAN single point, 3 runs (10 atoms): from 7 s (4×4×4 k-mesh) to 25 s (81 k-points, spin-polarised) on 4 vCPUs (Intel Xeon), summing to 40 s.", "Our DFT code, r²SCAN relaxation (10 atoms, 81 k-points, 10 steps): 44 s on 4 vCPUs (Intel Xeon).", "Our DFT code, r²SCAN single point with band energies, 3 runs (10 atoms, 81 k-points): from 5 s to 9 s (both of those: bands at 38 k-points) on 4 vCPUs (Intel Xeon), summing to 22 s.", "Our DFT code, r²SCAN+SOC single point with band energies (10 atoms, 4×4×4 k-mesh, bands at 12 k-points): 13 s on 16 vCPUs (Intel Xeon).", "Together these used 12 vCPU-minutes."]}}